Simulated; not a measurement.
{"material": "BaHf₀.₇₅Ti₀.₂₅O₃/KNbO₃ on LaAl₀.₂₅Lu₀.₇₅O₃(001)", "family": "junctions of perovskite oxides", "design": {"substrate": "LaAl0.25Lu0.75O3", "face": "001", "first": "BaHf0.75Ti0.25O3", "second": "KNbO3"}, "junction": "BaHf₀.₇₅Ti₀.₂₅O₃/KNbO₃ on LaAl₀.₂₅Lu₀.₇₅O₃(001)", "structure": "perovskite", "substrate": "LaAl₀.₂₅Lu₀.₇₅O₃", "face": "(001)", "method": {"program": "dft", "version": "0.2.0 for most permittivities and relaxations of superlattices", "settings": "PAW at 520 eV. Each layer is relaxed in r²SCAN as a strained bulk crystal. Its band edges are those of a dielectric-dependent hybrid, which is PBE0 with its share of exact exchange set once to the inverse of the layer's electronic permittivity in r²SCAN. r²SCAN adds the shifts from a finer k-mesh and from spin–orbit coupling. The potentials at the atoms of an r²SCAN superlattice line up the two layers, whose middles are held while the interfaces relax, and the barriers are the mean of its two interfaces'."}, "check_against_measurements": {"summary": "The barrier for holes was compared with five measured junctions (Schafranek et al., 2011; Treske et al., 2015; Baniecki et al., 2017; Kim et al., 2019; Hoffmann et al., 2026), which are too few for a verdict. Two of the five are photoemission values that their authors think 0.3 and 0.4 eV too small, and two more junctions were left out since laboratories disagree. Its mean error was 0.58 eV in a value, more than the measured values' mean size of 0.34 eV, and 0.43 eV in a change between two junctions, which beats predicting no change (0.73 eV) only through one of the five. Two barriers calculated as 1.1 eV were measured as 0.16 and 0.30 eV, and one calculated as −0.54 eV as 0.15 eV. HSE06, which hadn't been chosen beforehand, did better on the same five, with 0.37 eV in a value and 0.16 eV in a change. The barrier for electrons did worse than predicting no change, with a mean error of 1.2 eV on six junctions, whose values were derived from valence offsets and gaps, or from tunnelling fits that their authors call underestimates (Kim et al., 2017 and 2019; Cho et al., 2021). Alloys and the gaps are unchecked.", "properties": {"barrier for holes": {"bar": "missed, with too few cases, an error in a change of 0.43 eV, against a bar of 0.35 and 0.73 for predicting no change, and an error in a value of 0.58 eV, against a bar of 0.17", "least_change_taken_as_resolved": "0.75 eV"}}, "failed": {"barrier for electrons": "an error in a change of 0.83 eV, against a bar of 0.13 and 0.27 for predicting no change"}}, "warnings": "An alloy is one small ordered cell, the interfaces are undoped, and the atoms don't vibrate. Whether a layer could be grown, or would relax its strain, separate or take another structure, is untested. Each bulk layer keeps a centre of inversion, so a ferroelectric is calculated unpolarised. The superlattice's free planes can polarise. In five junctions with a titanate, barring their moves in the plane changed the r²SCAN line-up by up to 0.05 eV. Relaxed in the DFT code's r²SCAN, eleven alloys' lattice constants lay from 0.1% below to 0.8% above the interpolated ones, so an alloy's strains can be out by that much. Two B cations in equal amounts are in rock-salt order, whose gap may be far from a random alloy's. The layers share an AO plane at one interface and a BO₂ plane at the other, and the barriers are the mean of the two. Those planes leave no charge even where the cations' valences differ, so any electron gas is left out.", "definitions": "The barrier for electrons is the second layer's conduction edge less the first's, and that for holes is the first's valence edge less the second's. Of the four methods, the last is the result, and the only one that the check against measurements speaks of. The substrate only sets the lattice in the plane. Strain is positive under tension, against a lattice that in an alloy is interpolated linearly between calculated ones.", "barriers_from_the_first_layer_into_the_second_eV": {"r²SCAN": {"electrons": -0.874, "holes": -0.29}, "HSE06": {"electrons": -1.082, "holes": -0.325}, "dielectric-dependent hybrid": {"electrons": -1.16, "holes": -0.57}, "that hybrid with spin–orbit coupling": {"electrons": -1.19, "holes": -0.571}}, "calculated_alignment": "straddling (type I)", "layers": [{"material": "BaHf₀.₇₅Ti₀.₂₅O₃", "is_an_ordered_model_of_an_alloy": true, "strains_along_the_cell_vectors_in_the_plane_percent": [-1.13, -1.13], "principal_strains_in_the_plane_percent": [-1.13, -1.13], "strain_along_the_growth_percent": 0.68, "mean_bonds_A": {"Hf–O": 2.075, "Ti–O": 1.997}, "mean_B_O_B_angles_degrees": {"in the plane": 177.2, "across the plane": 180.0}, "electronic_permittivity_r2scan": 4.68, "share_of_exact_exchange": 0.214, "orbitals_of_the_edges_r2scan": {"valence": {"O 2p": 1.0}, "conduction": {"O 2p": 0.018, "Hf 5d": 0.233, "Ti 3d": 0.747}}, "gap_eV": {"r²SCAN": 2.973, "HSE06": 4.08, "dielectric-dependent hybrid": 4.492, "that hybrid with spin–orbit coupling": 4.488}, "structure_before_relaxing_A": {"symbols": ["O", "O", "O", "O", "O", "O", "O", "O", "O", "O", "O", "O", "Hf", "Hf", "Hf", "Ti", "Ba", "Ba", "Ba", "Ba"], "cell": [[5.777, 0.0, 0.0], [0.0, 5.777, 0.0], [0.0, 0.0, 8.319512]], "positions": [[1.299825, 1.588675, -0.207994], [4.188325, 1.299825, 0.207994], [1.588675, 4.477175, -0.207994], [4.477175, 4.188325, 0.207994], [0.288841, 0.0, 2.079878], [2.599659, 2.8885, 2.079878], [1.299825, 1.588675, 4.36775], [4.188325, 1.299825, 3.951762], [1.588675, 4.477175, 4.36775], [4.477175, 4.188325, 3.951762], [-0.288841, 0.0, 6.239634], [3.177341, 2.8885, 6.239634], [0.0, 0.0, 0.0], [2.8885, 2.8885, 0.0], [0.0, 0.0, 4.159756], [2.8885, 2.8885, 4.159756], [2.8885, 0.0, 2.079878], [0.0, 2.8885, 2.079878], [2.8885, 0.0, 6.239634], [0.0, 2.8885, 6.239634]]}, "structure_after_relaxing_A": {"symbols": ["O", "O", "O", "O", "O", "O", "O", "O", "O", "O", "O", "O", "Hf", "Hf", "Hf", "Ti", "Ba", "Ba", "Ba", "Ba"], "cell": [[5.777, 0.0, 0.0], [0.0, 5.777, 0.0], [3e-06, -5.2e-05, 8.319011]], "positions": [[1.383534, 1.507994, 8.318774], [4.268955, 1.383532, 0.00013], [1.508049, 4.393416, 8.318881], [4.39347, 4.268954, 0.000237], [0.000202, 8.2e-05, 2.093017], [2.888292, 2.88846, 2.146981], [1.491871, 1.472738, 4.159694], [4.304236, 1.491843, 4.159411], [1.472767, 4.285105, 4.1596], [4.285133, 4.304209, 4.159317], [5.776801, -0.000134, 6.225994], [2.888711, 2.888488, 6.17203], [-0.0, 0.0, -0.0], [2.8885, 2.8885, -0.0], [2e-06, -2.6e-05, 4.159505], [2.888502, 2.888474, 4.159505], [2.888492, -4e-06, 2.11904], [-7e-06, 2.888495, 2.119041], [2.888511, -4.9e-05, 6.199971], [1e-05, 2.888453, 6.19997]]}}, {"material": "KNbO₃", "is_an_ordered_model_of_an_alloy": false, "strains_along_the_cell_vectors_in_the_plane_percent": [2.21, 2.21], "principal_strains_in_the_plane_percent": [2.21, 2.21], "strain_along_the_growth_percent": -0.79, "mean_bonds_A": {"Nb–O": 2.022}, "mean_B_O_B_angles_degrees": {"in the plane": 180.0, "across the plane": 180.0}, "electronic_permittivity_r2scan": 5.86, "share_of_exact_exchange": 0.171, "orbitals_of_the_edges_r2scan": {"valence": {"O 2p": 1.0}, "conduction": {"Nb 4d": 1.0}}, "gap_eV": {"r²SCAN": 1.809, "HSE06": 2.673, "dielectric-dependent hybrid": 2.762, "that hybrid with spin–orbit coupling": 2.728}, "structure_before_relaxing_A": {"symbols": ["O", "O", "O", "O", "O", "O", "O", "O", "O", "O", "O", "O", "Nb", "Nb", "Nb", "Nb", "K", "K", "K", "K"], "cell": [[5.777, 0.0, 0.0], [0.0, 5.777, 0.0], [0.0, 0.0, 7.88779]], "positions": [[1.299825, 1.588675, -0.197223], [4.188325, 1.299825, 0.197223], [1.588675, 4.477175, -0.197223], [4.477175, 4.188325, 0.197223], [0.288809, 0.0, 1.971948], [2.599691, 2.8885, 1.971948], [1.299825, 1.588675, 4.141118], [4.188325, 1.299825, 3.746672], [1.588675, 4.477175, 4.141118], [4.477175, 4.188325, 3.746672], [-0.288809, 0.0, 5.915843], [3.177309, 2.8885, 5.915843], [0.0, 0.0, 0.0], [2.8885, 2.8885, 0.0], [0.0, 0.0, 3.943895], [2.8885, 2.8885, 3.943895], [2.8885, 0.0, 1.971948], [0.0, 2.8885, 1.971948], [2.8885, 0.0, 5.915843], [0.0, 2.8885, 5.915843]]}, "structure_after_relaxing_A": {"symbols": ["O", "O", "O", "O", "O", "O", "O", "O", "O", "O", "O", "O", "Nb", "Nb", "Nb", "Nb", "K", "K", "K", "K"], "cell": [[5.777, 0.0, 0.0], [0.0, 5.777, 0.0], [0.0, 0.0, 7.928889]], "positions": [[1.444246, 1.444253, 7.928845], [4.332746, 1.444247, 4.4e-05], [1.444254, 4.332753, 7.928845], [4.332754, 4.332747, 4.4e-05], [8.1e-05, -7e-06, 1.982222], [2.888419, 2.888493, 1.982222], [1.444246, 1.444253, 3.964488], [4.332746, 1.444247, 3.964401], [1.444254, 4.332753, 3.964488], [4.332754, 4.332747, 3.964401], [5.776919, 7e-06, 5.946667], [2.888581, 2.888507, 5.946667], [0.0, -0.0, 0.0], [2.8885, 2.8885, 0.0], [0.0, -0.0, 3.964444], [2.8885, 2.8885, 3.964444], [2.888518, -9e-06, 1.982222], [-1.8e-05, 2.888491, 1.982222], [2.888482, 9e-06, 5.946667], [1.8e-05, 2.888509, 5.946667]]}}], "superlattice": {"thicknesses_A": {"BaHf₀.₇₅Ti₀.₂₅O₃": 22.9, "KNbO₃": 25.8}, "atoms_held": [1, 3, 6, 8, 11, 14, 17, 20, 23, 26, 29, 31, 34, 36, 39, 42, 45, 48, 51, 53, 56, 59, 63, 66, 70, 73, 76, 79, 82, 85, 89, 92, 95, 98, 102, 105, 108, 111, 115, 118], "structure_before_relaxing_A": {"symbols": ["O", "O", "O", "O", "O", "O", "O", "O", "O", "O", "O", "O", "O", "O", "O", "O", "O", "O", "O", "O", "O", "O", "O", "O", "O", "O", "O", "O", "O", "O", "O", "O", "O", "Hf", "Hf", "Hf", "Hf", "Hf", "Hf", "Hf", "Hf", "Ti", "Ti", "Ti", "Ba", "Ba", "Ba", "Ba", "Ba", "Ba", "Ba", "Ba", "Ba", "Ba", "Ba", "O", "O", "O", "O", "O", "O", "O", "O", "O", "O", "O", "O", "O", "O", "O", "O", "O", "O", "O", "O", "O", "O", "O", "O", "O", "O", "O", "O", "O", "O", "O", "O", "O", "O", "O", "O", "O", "O", "O", "Nb", "Nb", "Nb", "Nb", "Nb", "Nb", "Nb", "Nb", "Nb", "Nb", "Nb", "Nb", "Nb", "K", "K", "K", "K", "K", "K", "K", "K", "K", "K", "K", "K", "K"], "cell": [[5.777, 0.0, 0.0], [0.0, 5.777, 0.0], [8e-06, -0.000143, 48.64617]], "positions": [[1.383539, 1.507903, 48.645933], [1.383534, 1.507994, 8.318774], [1.383537, 1.507942, 16.637785], [4.268958, 1.38348, 8.319141], [4.268961, 1.383428, 16.638152], [1.508054, 4.393325, 48.64604], [1.508049, 4.393416, 8.318881], [1.508052, 4.393364, 16.637892], [4.393473, 4.268902, 8.319248], [4.393476, 4.26885, 16.638259], [0.000202, 8.2e-05, 2.093017], [0.000205, 3e-05, 10.412028], [0.000208, -2.2e-05, 18.731039], [2.888292, 2.88846, 2.146981], [2.888295, 2.888408, 10.465992], [2.888298, 2.888356, 18.785003], [1.491871, 1.472738, 4.159694], [1.491874, 1.472686, 12.478705], [1.491877, 1.472634, 20.797716], [4.304236, 1.491843, 4.159411], [4.304239, 1.491791, 12.478422], [4.304242, 1.491739, 20.797433], [1.472767, 4.285105, 4.1596], [1.47277, 4.285053, 12.478611], [1.472773, 4.285001, 20.797622], [4.285133, 4.304209, 4.159317], [4.285136, 4.304157, 12.478328], [4.285139, 4.304105, 20.797339], [5.776801, 5.776866, 6.225994], [5.776804, 5.776814, 14.545005], [2.888711, 2.888488, 6.17203], [2.888714, 2.888436, 14.491041], [2.888717, 2.888384, 22.810052], [-0.0, 0.0, 0.0], [3e-06, 5.776948, 8.319011], [6e-06, 5.776896, 16.638022], [2.888503, 2.888448, 8.319011], [2.888506, 2.888396, 16.638022], [2e-06, 5.776974, 4.159505], [5e-06, 5.776922, 12.478516], [8e-06, 5.77687, 20.797527], [2.888502, 2.888474, 4.159505], [2.888505, 2.888422, 12.478516], [2.888508, 2.88837, 20.797527], [2.888492, -4e-06, 2.11904], [2.888495, 5.776944, 10.438051], [2.888498, 5.776892, 18.757062], [5.776993, 2.888495, 2.119041], [5.776996, 2.888443, 10.438052], [5.776999, 2.888391, 18.757063], [2.888511, 5.776951, 6.199971], [2.888514, 5.776899, 14.518982], [1e-05, 2.888453, 6.19997], [1.3e-05, 2.888401, 14.518981], [1.6e-05, 2.888349, 22.837992], [1.444254, 1.44411, 24.859459], [1.444254, 1.44411, 32.788348], [1.444254, 1.44411, 40.717237], [4.332754, 1.444104, 24.859547], [4.332754, 1.444104, 32.788436], [4.332754, 1.444104, 40.717325], [4.332746, 1.444247, 4.4e-05], [1.444262, 4.33261, 24.859459], [1.444262, 4.33261, 32.788348], [1.444262, 4.33261, 40.717237], [4.332762, 4.332604, 24.859547], [4.332762, 4.332604, 32.788436], [4.332762, 4.332604, 40.717325], [4.332754, 4.332747, 4.4e-05], [8.9e-05, 5.77685, 26.841725], [8.9e-05, 5.77685, 34.770614], [8.9e-05, 5.77685, 42.699503], [2.888427, 2.88835, 26.841725], [2.888427, 2.88835, 34.770614], [2.888427, 2.88835, 42.699503], [1.444254, 1.44411, 28.823991], [1.444254, 1.44411, 36.75288], [1.444254, 1.44411, 44.681769], [4.332754, 1.444104, 28.823904], [4.332754, 1.444104, 36.752793], [4.332754, 1.444104, 44.681682], [1.444262, 4.33261, 28.823991], [1.444262, 4.33261, 36.75288], [1.444262, 4.33261, 44.681769], [4.332762, 4.332604, 28.823904], [4.332762, 4.332604, 36.752793], [4.332762, 4.332604, 44.681682], [5.776927, 5.776864, 22.877281], [5.776927, 5.776864, 30.80617], [5.776927, 5.776864, 38.735059], [5.776927, -0.000136, 46.663948], [2.888589, 2.888364, 30.80617], [2.888589, 2.888364, 38.735059], [2.888589, 2.888364, 46.663948], [8e-06, 5.776857, 24.859503], [8e-06, 5.776857, 32.788392], [8e-06, 5.776857, 40.717281], [2.888508, 2.888357, 24.859503], [2.888508, 2.888357, 32.788392], [2.888508, 2.888357, 40.717281], [2.8885, 2.8885, 0.0], [8e-06, 5.776857, 28.823947], [8e-06, 5.776857, 36.752836], [8e-06, 5.776857, 44.681725], [2.888508, 2.888357, 28.823947], [2.888508, 2.888357, 36.752836], [2.888508, 2.888357, 44.681725], [2.888526, 5.776848, 26.841725], [2.888526, 5.776848, 34.770614], [2.888526, 5.776848, 42.699503], [5.77699, 2.888348, 26.841725], [5.77699, 2.888348, 34.770614], [5.77699, 2.888348, 42.699503], [2.88849, 5.776866, 22.877281], [2.88849, 5.776866, 30.80617], [2.88849, 5.776866, 38.735059], [2.88849, -0.000134, 46.663948], [2.6e-05, 2.888366, 30.80617], [2.6e-05, 2.888366, 38.735059], [2.6e-05, 2.888366, 46.663948]]}, "structure_after_relaxing_A": {"symbols": ["O", "O", "O", "O", "O", "O", "O", "O", "O", "O", "O", "O", "O", "O", "O", "O", "O", "O", "O", "O", "O", "O", "O", "O", "O", "O", "O", "O", "O", "O", "O", "O", "O", "Hf", "Hf", "Hf", "Hf", "Hf", "Hf", "Hf", "Hf", "Ti", "Ti", "Ti", "Ba", "Ba", "Ba", "Ba", "Ba", "Ba", "Ba", "Ba", "Ba", "Ba", "Ba", "O", "O", "O", "O", "O", "O", "O", "O", "O", "O", "O", "O", "O", "O", "O", "O", "O", "O", "O", "O", "O", "O", "O", "O", "O", "O", "O", "O", "O", "O", "O", "O", "O", "O", "O", "O", "O", "O", "O", "Nb", "Nb", "Nb", "Nb", "Nb", "Nb", "Nb", "Nb", "Nb", "Nb", "Nb", "Nb", "Nb", "K", "K", "K", "K", "K", "K", "K", "K", "K", "K", "K", "K", "K"], "cell": [[5.777, 0.0, 0.0], [0.0, 5.777, 0.0], [8e-06, -0.000143, 48.64617]], "positions": [[1.474992, 1.484066, 48.767692], [1.383534, 1.507994, 8.318774], [1.429695, 1.46159, 16.634251], [4.268958, 1.38348, 8.319141], [4.313103, 1.431853, 16.639286], [1.476766, 4.296292, 48.767961], [1.508049, 4.393416, 8.318881], [1.459073, 4.344321, 16.635128], [4.393473, 4.268902, 8.319248], [4.341901, 4.315946, 16.638262], [-0.000305, 0.001146, 2.101352], [0.000205, 3e-05, 10.412028], [0.00346, -0.000344, 18.741112], [2.887281, 2.888795, 2.130763], [2.888295, 2.888408, 10.465992], [2.881122, 2.888215, 18.786304], [1.486323, 1.479839, 4.169622], [1.491874, 1.472686, 12.478705], [1.470417, 1.503773, 20.776968], [4.295267, 1.488698, 4.169429], [4.304239, 1.491791, 12.478422], [4.30326, 1.497235, 20.774843], [1.47685, 4.288464, 4.169275], [1.47277, 4.285053, 12.478611], [1.467967, 4.2704, 20.776784], [4.286084, 4.29825, 4.169104], [4.285136, 4.304157, 12.478328], [4.300834, 4.281685, 20.775099], [5.776018, 5.777008, 6.229397], [5.776804, 5.776814, 14.545005], [2.887509, 2.888611, 6.172907], [2.888714, 2.888436, 14.491041], [2.907412, 2.888285, 22.892683], [-0.014452, -0.000495, 0.008486], [3e-06, 5.776948, 8.319011], [-0.001242, 5.776802, 16.650063], [2.888503, 2.888448, 8.319011], [2.885959, 2.888333, 16.612696], [-0.001364, 5.776265, 4.16068], [5e-06, 5.776922, 12.478516], [-0.018514, 5.776783, 20.814949], [2.886805, 2.887649, 4.174057], [2.888505, 2.888422, 12.478516], [2.861057, 2.888153, 20.717001], [2.884924, -0.000849, 2.123295], [2.888495, 5.776944, 10.438051], [2.884411, 5.776731, 18.790701], [5.771149, 2.887748, 2.123222], [5.776996, 2.888443, 10.438052], [5.76835, 2.888295, 18.757454], [2.887724, 5.776792, 6.199339], [2.888514, 5.776899, 14.518982], [-0.000544, 2.88837, 6.199332], [1.3e-05, 2.888401, 14.518981], [-0.062413, 2.888422, 22.768256], [1.461615, 1.474885, 24.840483], [1.444254, 1.44411, 32.788348], [1.405103, 1.421519, 40.718164], [4.381907, 1.436459, 24.843739], [4.332754, 1.444104, 32.788436], [4.289566, 1.469785, 40.720621], [4.291894, 1.478281, 0.117081], [1.461711, 4.30191, 24.840508], [1.444262, 4.33261, 32.788348], [1.405465, 4.355605, 40.718207], [4.381968, 4.340185, 24.843703], [4.332762, 4.332604, 32.788436], [4.290252, 4.305901, 40.720646], [4.292931, 4.299217, 0.117398], [-0.000896, 5.77686, 26.838211], [8.9e-05, 5.77685, 34.770614], [-0.000476, 5.776753, 42.693315], [2.887607, 2.888364, 26.845512], [2.888427, 2.88835, 34.770614], [2.881161, 2.888204, 42.707251], [1.410664, 1.414226, 28.826819], [1.444254, 1.44411, 36.75288], [1.475247, 1.47712, 44.683348], [4.304269, 1.468337, 28.824378], [4.332754, 1.444104, 36.752793], [4.350948, 1.422129, 44.684403], [1.410678, 4.362489, 28.826815], [1.444262, 4.33261, 36.75288], [1.475839, 4.300705, 44.683198], [4.304295, 4.308408, 28.824388], [4.332762, 4.332604, 36.752793], [4.351533, 4.353005, 44.684116], [5.805685, 5.776863, 22.905427], [5.753082, 5.776861, 30.807626], [5.776927, 5.776864, 38.735059], [5.818425, -9.5e-05, 46.61378], [2.866434, 2.888368, 30.810728], [2.888589, 2.888364, 38.735059], [2.898324, 2.888791, 46.706667], [-0.163273, 5.776889, 24.876362], [8e-06, 5.776857, 32.788392], [0.182959, 5.776667, 40.723486], [2.724825, 2.888392, 24.806274], [2.888508, 2.888357, 32.788392], [3.067292, 2.887935, 40.714162], [2.874506, 2.888128, 0.019682], [0.189825, 5.77685, 28.838654], [8e-06, 5.776857, 36.752836], [-0.202412, 5.776607, 44.688346], [3.0832, 2.888375, 28.804991], [2.888508, 2.888357, 36.752836], [2.697594, 2.888695, 44.671303], [2.892498, 5.776896, 26.842027], [2.888526, 5.776848, 34.770614], [2.881298, 5.777387, 42.698422], [5.800224, 2.888358, 26.861497], [5.77699, 2.888348, 34.770614], [5.770074, 2.888697, 42.698384], [2.839682, 5.776927, 22.781519], [2.939506, 5.776874, 30.829678], [2.88849, 5.776866, 38.735059], [2.822976, -6.5e-05, 46.672173], [0.049067, 2.888355, 30.830766], [2.6e-05, 2.888366, 38.735059], [-0.061729, 2.888136, 46.669967]]}}, "run_times": ["r²SCAN relaxation of a strained layer in the DFT code, 4 runs (20 atoms): 31 to 59 s each on 16 vCPUs (Intel Xeon).", "r²SCAN bands and permittivity of a strained layer in the DFT code (20 atoms): 163 s on 16 vCPUs (Intel Xeon).", "r²SCAN, HSE06, dielectric-dependent hybrid and spin–orbit levels of a strained layer in the DFT code, 2 runs (20 atoms): 165 to 282 s each on 16 vCPUs (AMD EPYC, Intel Xeon).", "r²SCAN bands and permittivity of a strained layer in the DFT code (20 atoms): 454 s on 16 vCPUs (Intel Xeon).", "r²SCAN relaxation of the superlattice (120 atoms): 407 s on 16 vCPUs (Intel Xeon)."]}